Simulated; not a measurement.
{"formula": "Ag2MoI4O14", "space_group": "C2/c", "property": "relaxed structure and ground state", "method": {"name": "revPBE", "program": "dft", "in_general": "The crystal is relaxed with density functional theory in a plane-wave PAW code, using revPBE, a GGA functional, with spin. DFT starts from a learned potential's guess (PET-MAD or PET-OMat) where that lies near the starting structure, and from the starting structure too where the guess goes far. A few collinear magnetic orders are tried wherever a moment survives, and the relaxation keeps the starting symmetry unless such an order lowers it. All this is at 0 K, for perfectly ordered crystals, without zero-point energy, spin–orbit coupling, a Hubbard U or long-range dispersion forces."}, "structure": {"cell": {"a": 13.638, "b": 6.212, "c": 18.117, "beta": 97.37}, "sites": [["Ag", "8f", 0.1577, 0.0242, 0.4544], ["Mo", "4e", 0, 0.9394, 0.25], ["I", "8f", 0.0458, 0.3576, 0.5852], ["I", "8f", 0.1966, 0.4551, 0.8278], ["O", "8f", 0.0084, 0.1305, 0.8582], ["O", "8f", 0.0336, 0.2796, 0.9993], ["O", "8f", 0.1, 0.1095, 0.257], ["O", "8f", 0.1091, 0.345, 0.7493], ["O", "8f", 0.1122, 0.4309, 0.3885], ["O", "8f", 0.1605, 0.222, 0.5674], ["O", "8f", 0.2573, 0.2861, 0.1216]], "relaxed_in": "revPBE", "starting_structure": "a measured one from the Crystallography Open Database", "before_relaxation": {"space_group": "C2/c", "cell": {"a": 12.629, "b": 5.703, "c": 17.521, "beta": 99.78}, "sites": [["Ag", "8f", 0.1768, 0.0036, 0.461], ["Mo", "4e", 0, 0.9341, 0.25], ["I", "8f", 0.0413, 0.3962, 0.5886], ["I", "8f", 0.213, 0.4908, 0.8254], ["O", "8f", 0.0134, 0.1367, 0.8604], ["O", "8f", 0.0485, 0.3008, 0.9992], ["O", "8f", 0.1087, 0.1181, 0.2569], ["O", "8f", 0.1119, 0.3606, 0.7482], ["O", "8f", 0.127, 0.4086, 0.3911], ["O", "8f", 0.1612, 0.2468, 0.571], ["O", "8f", 0.2321, 0.2707, 0.1258]]}}, "values": {"volume_Å3_per_atom": 18.12, "density_g_per_cm3": 4.55, "formation_energy_eV_per_atom": -0.432, "band_gap_eV": 2.06, "least_direct_gap_eV": 2.09, "magnetic_order": "none"}, "measured": ["Measured at an unlisted temperature: a = 12.629 Å, b = 5.703 Å, c = 17.521 Å and β = 99.78° (Sun et al., Dalton Transactions, 2009; COD 7024506). The relaxed volume is 22.4% larger. In the measured cell, the relaxed fractional coordinates put the farthest atom 0.35 Å from its measured place."], "notes_on_the_results": {"notes": ["Relaxed Ag₂MoO₂(IO₃)₄: space group C2/c, 42 atoms in the primitive cell, 18.12 Å³ per atom, 4.55 g/cm³", "Neighbours: Ag has 6 O at 2.38 to 3.01 Å [1 more O at 3.25 Å]. Mo has 6 O (2 at 1.72, 2 at 2.00 and 2 at 2.31 Å, the nearest two 104° apart) [MoO₆ octahedron, uneven bonds, angles 78 to 104°]. I1 has 3 O (1 at 1.82, 1 at 1.84 and 1 at 1.94 Å) [IO₃ trigonal pyramid]. I2 has 3 O (2 at 1.83 and 1 at 1.87 Å) [IO₃ trigonal pyramid]. O1 has 1 I at 1.94 Å, 1 Mo at 2.00 Å (I–O–Mo 134°) and 1 Ag at 2.68 Å. O2 and O5 have 1 I at 1.82 to 1.83 Å and 1 Ag at 2.73 to 2.83 Å (I–O–Ag 105 to 119°). O3 has 1 Mo at 1.72 Å. O4 has 1 I at 1.87 Å and 1 Mo at 2.31 Å (I–O–Mo 129°). O6 has 1 I at 1.84 Å and 2 Ag at 2.38 and 3.01 Å. O7 has 1 I at 1.83 Å and 1 Ag at 2.42 Å (I–O–Ag 129°). The shortest Ag–Ag distance is 3.98 Å.", "The strongest bonds, judged by their lengths, form chains, and the shortest contact between those is I–O at 2.73 Å.", "Formation energy: −0.432 eV per atom, from fcc Ag (space group Fm-3m), bcc Mo (space group Im-3m), solid I₂ (space group Cmce) and O₂ molecules.", "Magnetism: no moments survive from a start with parallel spins.", "Band gap (revPBE): 2.06 eV, indirect, from the zone-boundary point k = (1, 0, 0) to the zone-boundary point k = (0.5, 0.5, 0). The least direct gap is 2.09 eV, at the zone-boundary point k = (1, 0, 0). Here k is in the reciprocal axes of the conventional cell."]}, "run_times": {"this_calculation": ["The learned potential PET-MAD, first guess at the structure, which DFT may not use (42 atoms): 20 s on 4 vCPUs (AMD EPYC).", "revPBE single point (42 atoms, 15 k-points, spin-polarised): 97 s on 4 vCPUs (Intel Xeon).", "revPBE relaxation, 3 runs (42 atoms): from 15 s (15 k-points, 2 steps) to 31 s (15 k-points, 15 steps) on 16 vCPUs, summing to 61 s.", "revPBE single point with band energies, 2 runs (42 atoms, 15 k-points): 14 s (bands at 21 k-points) and 20 s (bands at 40 k-points) on 16 vCPUs (AMD EPYC).", "Together these used 33 vCPU-minutes."]}}